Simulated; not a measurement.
{"formula": "HfMoO4", "space_group": "C2/m", "property": "magnetic ordering temperature, exchange couplings and magnons", "method": {"name": "r²SCAN+U (U = 2.7 eV on Mo) fit to collinear orders' energies, with a classical Monte Carlo", "program": "The DFT code and UppASD 6.0.2", "known_error": "On oxides and fluorides with a U it was mostly too low, and came within a quarter of the measured ordering temperature for 7 of 9 in our first test but only 1 of 11 in a second, where it gave 0.1 to 2 times the measured one, and it was far too high for a ferromagnetic iodide."}, "notes": ["These values belong to the calculated collinear order, which may well not be the real one, and another order would have others.", "The couplings are from the energies of collinear orders, with the relaxed crystal held. 17 runs were made, in cells of up to 24 atoms. The k-meshes have 32 to 70 points.", "The model leaves out anisotropy, which can hold a collinear order against a small gain.", "The Curie–Weiss temperature is much rougher than an ordering temperature, and can have the wrong sign where couplings compete.", "A coupling's neighbours are the number of such pairs that an atom of its first site has, on average.", "With the same couplings, quantum spins S would have mean-field and Curie–Weiss temperatures (S + 1)/S times as large as these classical ones.", "With a U the couplings and magnons may still be too strong. Classical spins order too low, which can hide that in the temperature.", "The values leave out spin–orbit coupling.", "The remaining notes are on the crystal's structure and ground state.", "The gap in r²SCAN+U may be too narrow, but a U on Mo or W can also open a gap in a crystal that is really a metal.", "r²SCAN+U can choose the wrong magnetic order, or give one to a crystal that really has none.", "With a U, an order of the d orbitals can distort a crystal far more than it really does."], "caution": "Some of these results are doubtful; see the notes after them.", "values": {"neel_temperature_K": 63, "mean_field_temperature_K": 163, "curie_weiss_temperature_K": 134, "model_keeps_the_order": false, "magnon_bandwidth_meV": null, "mean_spins_with_what_they_induce_μB": {"Mo": 2.0}, "chief_couplings": [{"pair": "Mo–Mo", "distance_Å": 3.22, "neighbours": 2, "spins": "parallel", "J_meV": 19.2}, {"pair": "Mo–Mo", "distance_Å": 4.76, "neighbours": 4, "spins": "half opposed", "J_meV": 0.25}, {"pair": "Mo–Mo", "distance_Å": 5.7, "neighbours": 4, "spins": "half opposed", "J_meV": -0.23}, {"pair": "Mo–Mo", "distance_Å": 6.71, "neighbours": 2, "spins": "opposed", "J_meV": -0.7}, {"pair": "Mo–Mo", "distance_Å": 7.4, "neighbours": 2, "spins": "opposed", "J_meV": -1.2}]}, "structure": {"cell": {"a": 6.747, "b": 6.711, "c": 3.216, "beta": 91.38}, "sites": [["Hf", "2a", 0, 0, 0], ["Mo", "2d", 0, 0.5, 0.5], ["O", "4h", 0, 0.1975, 0.5], ["O", "4i", 0.3098, 0, 0.0119]], "relaxed_in": "r²SCAN+U (U = 2.7 eV on Mo)", "starting_structure": "a calculated one from the Alexandria database"}, "ground_state": {"method": "r²SCAN+U", "program": "dft", "energy_above_hull_meV_per_atom": 56, "magnetic_order": "antiferromagnetic"}, "notes_on_the_results": {"notes": ["They are fitted to E = −Σ J e·e over pairs of unit vectors, so a positive J favours parallel spins. There are 7 couplings, out to 7.4 Å, which take in those of longer bonds. The fit has no separate term for 4 bonds within that reach. The fit misses the energies by 0.01 meV per spin, where those energies span 41 meV per spin.", "All of one atom's couplings add up to: Mo +42.0 meV. In such a sum each counts as positive where it favours this order. In the model, parallel spins lie 3.7 meV per spin above this order, with the structure held.", "Cooled in UppASD, the model ends in another collinear order, 0.03 meV per spin below this order. That gain is 0.1% of the cooled state's energy. In that state the Mo–Mo pairs at 4.76 Å that are opposed in this order have a mean cosine of +1.00, and the Mo–Mo pairs at 4.76 Å that are parallel in this order have a mean cosine of −1.00.", "In a classical Monte Carlo (UppASD) the cooled state orders at 63 K, against 163 K in mean field. That state isn't the collinear order that was calculated, but is nearly level with it and has no net moment either, so its temperatures are taken for the crystal's.", "The remaining notes are on the crystal's structure and ground state.", "The crystal's relaxation began in space group Cmmm with 6 atoms in the primitive cell, and didn't keep that symmetry.", "A U works against bonds between atoms of Mo or W, and favours moments in their place: in our tests with r²SCAN, it removed the pairs of MoO₂'s measured structure, and took the real La₂Mo₂O₇ from 9 to 67 meV per atom above the hull. Here such atoms have moments and lie near enough to bond, so those moments, the structure and any gap may be false, and the crystal may seem more stable than it is."]}, "run_times": {"this_property": ["r²SCAN+U single point, 2 runs (12 atoms, 70 k-points, spin-polarised): 18 s each on 4 vCPUs (AMD EPYC).", "r²SCAN+U single point, 15 runs (24 atoms, spin-polarised): from 11 s (32 k-points) to 18 s (36 k-points) on 16 vCPUs (AMD EPYC), summing to 3.5 min.", "UppASD, classical Heisenberg Monte Carlo temperature scan with the model's ground state and spin waves (2 spins and 14 couplings per cell, supercells of some thousands of spins): 33 s on 16 vCPUs (AMD EPYC).", "Together these used 68 vCPU-minutes."]}}